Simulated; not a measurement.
{"formula": "Rh2AgB", "space_group": "R3m", "property": "optical response and colour of a metal", "method": {"name": "r²SCAN", "program": "dft", "known_error": "In our tests on 21 metals, its reflectance near 633 nm missed the measured one by 4 percentage points in the median, but by 19 to 28 in copper, TiN and AuAl₂, and in an earlier test by 38 in VN."}, "notes": ["The spectrum is that of independent particles, without local fields or spin–orbit coupling. The free electrons' damping isn't calculated, but taken as 0.1 eV. The transitions between bands are smeared by 0.1 eV, and their lifetimes, which would smooth peaks and dips, are left out.", "A reflectance is a flat surface's at normal incidence, and the colour is that of its mirror reflection in daylight. They and ε are means over polarisations. The film is free-standing and has that mean ε, and the sunlight is AM1.5G. The sphere is far smaller than the wavelength, and a value for a range is a mean over photon energy.", "r²SCAN puts the filled d bands of Ag too high, so any transitions from them begin too low, in a true metal by some tenths of an eV.", "The lowest plasmon is taken as the first energy at which ε₁ rises through zero with an ε₂ under 2, or under 5 if that zero is sharp. The strongest peak of energy loss can lie far higher. Over 8 eV ε₁ often grazes zero, so the plasmon can be many eV wide, and another zero could have counted. Its energy hasn't been tested against measurement."], "structure": {"cell": {"a": 2.877, "c": 21.877}, "sites": [["Rh", "3a", 0, 0, 0], ["Rh", "3a", 0, 0, 0.2156], ["Ag", "3a", 0, 0, 0.4416], ["B", "3a", 0, 0, 0.6075]], "relaxed_in": "r²SCAN", "starting_structure": "a calculated one from the Alexandria database"}, "values": {"unscreened_plasma_energy_of_free_electrons_eV": 6.06, "least_unscreened_plasma_energy_over_polarisations_eV": 5.66, "polarisation_of_plasmon_and_onset": "none, as they are those of the mean ε", "lowest_plasmon_eV": 12.19, "interband_onset_eV": null, "reflectance_percent": {"450 nm": 47, "550 nm": 53, "633 nm": 59, "650 nm": 60}, "permittivity_at_633_nm": {"ε1": -6.5, "ε2": 14}, "interband_ε2": {"0.5 eV": 53, "0.75 eV": 38, "1 eV": 29, "1.25 eV": 23, "1.5 eV": 18, "2 eV": 13, "3 eV": 9.3, "5 eV": 7.3}, "plasmonic_quality_−ε1/ε2_at_633_nm": 0.46, "colour_CIELAB": {"L*": 79, "a*": 1, "b*": 6, "C*": 7}, "sunlight_absorbed_by_an_opaque_piece_percent": 35, "daylight_through_a_10_nm_film_percent": 32, "width_of_hyperbolic_range_eV": 0.0, "absorption_of_a_small_sphere_in_water_um2_per_um3": {"400 to 700 nm": 22, "700 to 1350 nm": 5.2}, "mean_interband_ε2_from_800_to_2500_nm": 30}, "ground_state": {"method": "r²SCAN", "program": "dft", "energy_above_hull_meV_per_atom": 82, "magnetic_order": "none"}, "notes_on_the_results": {"notes": ["The free electrons' plasma energy is 6.06 eV (6.3 across c and 5.7 along c). The mean ε₁ first rises through zero at 3.25 eV, but with an ε₂ of 9.5 that is too damped to count as a plasmon. The lowest zero that is sharp, or has little loss, is the plasmon at 12.19 eV.", "The mean ε₂ of the transitions between bands is already over 1 at 0.3 eV, the lowest energy that is looked at, so no onset is given. A clear window, in which it stays under 1 just above the plasmon, is looked for only where the plasmon lies under 5 eV.", "At 633 nm, depending on the polarisation, it reflects 56% across c and 64% along c, a contrast of 7 points by the unrounded values.", "The absorption of a small sphere of it in water has no strong, clear peak between 0.5 and 5 eV, but rises to 61 μm² per μm³ by 5 eV. The sphere's plasmon needs ε₁ near −3.5 and a small ε₂.", "From 4.53 eV to 6.07 eV, ε₁ is negative for one polarisation and positive for another, and that is the widest of several such stretches. But to count as hyperbolic it has to be larger in size than ε₂ in both, and no such range is 0.05 eV wide. Within that stretch it comes nearest at 5.49 eV, where ε is −1.4 + 5.7i across c and 1.2 + 4.6i along c."]}, "run_times": {"this_property": ["r²SCAN single point with independent-particle optics (4 atoms, 1,250 k-points, 625-point k-mesh for the optics, 58 bands, k·p interpolation between the k-points): 69 s on 4 vCPUs (Intel Xeon)."]}}